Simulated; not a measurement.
{"formula": "La2IrTe", "space_group": "R3m", "property": "optical response and colour of a metal", "method": {"name": "r²SCAN+rVV10", "program": "dft", "known_error": "In our tests on 21 metals, its reflectance near 633 nm missed the measured one by 4 percentage points in the median, but by 19 to 28 in copper, TiN and AuAl₂, and in an earlier test by 38 in VN."}, "notes": ["The spectrum is that of independent particles, without local fields or spin–orbit coupling. The free electrons' damping isn't calculated, but taken as 0.1 eV. The transitions between bands are smeared by 0.1 eV, and their lifetimes, which would smooth peaks and dips, are left out.", "A reflectance is a flat surface's at normal incidence, and the colour is that of its mirror reflection in daylight. They and ε are means over polarisations. The film is free-standing and has that mean ε, and the sunlight is AM1.5G. The sphere is far smaller than the wavelength, and a value for a range is a mean over photon energy.", "r²SCAN+rVV10 misplaces the f levels of La, so the transitions from or to them are unreliable.", "The lowest plasmon is taken as the first energy at which ε₁ rises through zero with an ε₂ under 2, or under 5 if that zero is sharp. The strongest peak of energy loss can lie far higher. Over 8 eV ε₁ often grazes zero, so the plasmon can be many eV wide, and another zero could have counted. Its energy hasn't been tested against measurement."], "caution": "The crystal's structure or ground state is in some doubt; see the notes after the results.", "values": {"unscreened_plasma_energy_of_free_electrons_eV": 2.7, "polarisation_of_plasmon_and_onset": "none, as they are those of the mean ε", "lowest_plasmon_eV": 12.71, "interband_onset_eV": null, "reflectance_percent": {"450 nm": 44, "550 nm": 39, "633 nm": 40, "650 nm": 40}, "permittivity_at_633_nm": {"ε1": 12, "ε2": 11}, "interband_ε2": {"0.5 eV": 7.5, "0.75 eV": 19, "1 eV": 7.8, "1.25 eV": 5.6, "1.5 eV": 3.8, "2 eV": 11, "3 eV": 18, "5 eV": 7.9}, "colour_CIELAB": {"L*": 69, "a*": 0, "b*": -6, "C*": 6}, "sunlight_absorbed_by_an_opaque_piece_percent": 61, "daylight_through_a_10_nm_film_percent": 35, "width_of_hyperbolic_range_eV": 0.0, "absorption_of_a_small_sphere_in_water_um2_per_um3": {"400 to 700 nm": 8.1, "700 to 1350 nm": 5.1}, "mean_interband_ε2_from_800_to_2500_nm": 9.3}, "structure": {"cell": {"a": 4.254, "c": 23.103}, "sites": [["La", "3a", 0, 0, 0], ["La", "3a", 0, 0, 0.1956], ["Ir", "3a", 0, 0, 0.5974], ["Te", "3a", 0, 0, 0.7646]], "relaxed_in": "r²SCAN+rVV10", "starting_structure": "a calculated one from the Alexandria database"}, "ground_state": {"method": "r²SCAN+rVV10", "program": "dft", "energy_above_hull_meV_per_atom": 72, "magnetic_order": "none"}, "notes_on_the_results": {"notes": ["The mean ε₁ first rises through zero at 0.51 eV, but with an ε₂ of 13 that is too damped to count as a plasmon. The lowest zero that is sharp, or has little loss, is the plasmon at 12.71 eV.", "Up to 8 eV, the mean ε₂ of the transitions between bands has local peaks of 19 at 0.8 eV and 18 at 3.0 eV. It is already over 1 at 0.3 eV, the lowest energy that is looked at, so no onset is given. A clear window, in which it stays under 1 just above the plasmon, is looked for only where the plasmon lies under 5 eV.", "At 633 nm, depending on the polarisation, it reflects 37% across c and 45% along c, a contrast of 8 points.", "Between 0.5 and 5 eV, a small sphere of it in water absorbs with its most prominent peak at 1.00 eV, where its cross-section for each volume is 9.2 μm² per μm³ and ε is 0.76 + 8.4i for the polarisation that absorbs most. By 5 eV that cross-section has risen further, to 62. The sphere's plasmon needs ε₁ near −3.5 and a small ε₂.", "From 5.41 eV to 5.79 eV, ε₁ is negative for one polarisation and positive for another, and that is the widest of several such stretches. But to count as hyperbolic it has to be larger in size than ε₂ in both, and no such range is 0.05 eV wide. Within that stretch it comes nearest at 5.56 eV, where ε is 1.0 + 7.3i across c and −1.9 + 8.0i along c.", "The remaining notes are on the crystal's structure and ground state.", "Another structure of this formula, one from Alexandria in space group R-3m, lies 51 meV per atom below the crystal."]}, "run_times": {"this_property": ["r²SCAN+rVV10 single point with independent-particle optics (4 atoms, 500 k-points, 91 bands, k·p interpolation between the k-points): 54 s on 4 vCPUs (Intel Xeon)."]}}